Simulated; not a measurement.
{"formula": "Na2Se", "space_group": "Fm-3m", "property": "the band gap in the modified Becke–Johnson potential, a semilocal stand-in for a hybrid", "method": {"name": "the mBJ potential, starting from the crystal as relaxed in r²SCAN+rVV10", "program": "VASP 6.6.1", "run_in": "mBJ", "in_general": "Tran and Blaha's potential (2009) is made for gaps. It is self-consistent on the ground state's structure and magnetic order, without spin–orbit coupling. In our tests against measured gaps, it erred by 0.2 eV without bias for 29 common s–p semiconductors, where r²SCAN was 0.55 too low. mBJ averaged 0.7 too low for wide-gap insulators, 0.4 for empty d shells and 1.3 for copper(I). Open d shells can be far off. VASP gives the potential and its levels, and our own scripts find the band edges.", "caveats": ["The authors of mBJ fitted its two parameters to the measured band gaps of 23 solids, and this crystal may have been among them."]}, "structure": {"cell": {"a": 6.751}, "sites": [["Na", "8c", 0.25, 0.25, 0.25], ["Se", "4a", 0, 0, 0]], "relaxed_in": "r²SCAN+rVV10", "starting_structure": "a measured one from the Crystallography Open Database"}, "values": {"band_gap_in_mBJ_in_eV": 4.05, "excess_of_the_least_direct_gap_over_the_band_gap_in_mBJ_in_eV": 0}, "notes_on_the_results": {"notes": ["Band gap in mBJ, by VASP, on the structure that r²SCAN+rVV10 gave: 4.05 eV, direct, at Γ.", "The potential's strength c, which follows from the cell's mean of |∇ρ|/ρ, is 1.30. Becke and Johnson's own potential has c = 1.", "Band gap in r²SCAN+rVV10 itself, by our DFT code in the ground state: 2.63 eV, direct, at Γ."]}, "run_times": {"this_calculation": ["VASP, mBJ ground state and band-edge search (3 atoms, 5×5×5 k-mesh): 29 s on 16 vCPUs (Intel Xeon)."]}}